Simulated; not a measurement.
{"formula": "MgTaRuIr", "space_group": "F-43m", "property": "elastic stiffness", "method": {"name": "r²SCAN, from the stresses under strains of about 1% with the atoms relaxed, at 0 K", "program": "dft", "known_error": "In our tests of r²SCAN on semiconductors and insulators without moments, the bulk modulus was typically 6% from the measured one (167 crystals), and the shear modulus 4%, mostly too high (57). The strained cells have tetrahedra with Blöchl's correction."}, "notes": ["The constants are the independent ones, in Voigt's notation.", "The first three moduli are a polycrystal's, as Hill's means of Reuss's and Voigt's bounds, and they give the sound speeds and the Debye temperature. The hydrostatic bulk modulus is a single crystal's, in the limit of zero pressure. The minimum conductivity is Cahill's estimate of what vibrations alone would carry in the same solid fully disordered, at high temperature, and isn't the crystal's.", "An elastically stable crystal can still have unstable vibrations.", "The values leave out spin–orbit coupling.", "The remaining notes are on the crystal's structure and ground state.", "The ground state's two gaps alone don't show whether spin–orbit coupling has inverted the bands.", "In an intermetallic compound, boride, carbide or silicide of a transition metal, the gap in r²SCAN can be too wide as well as too narrow."], "values": {"bulk_modulus_GPa": 233, "shear_modulus_GPa": 133, "young_modulus_GPa": 336, "poisson_ratio": 0.26, "elastically_stable": true, "elastic_constants_GPa": {"C11": 411, "C12": 144, "C44": 133}, "density_g_per_cm3": 13.7, "hydrostatic_bulk_modulus_GPa": 233, "bulk_modulus_bounds_GPa": [233, 233], "shear_modulus_bounds_GPa": [133, 133], "universal_anisotropy_index": 0.0, "bulk_over_shear_modulus": 1.75, "young_moduli_along_x_y_z_GPa": [336, 336, 336], "linear_compressibilities_along_x_y_z_per_TPa": [1.43, 1.43, 1.43], "longitudinal_sound_speed_km_per_s": 5.48, "transverse_sound_speed_km_per_s": 3.12, "mean_sound_speed_km_per_s": 3.47, "debye_temperature_K": 418, "minimum_lattice_thermal_conductivity_W_per_m_K": 1.1}, "structure": {"cell": {"a": 6.234}, "sites": [["Mg", "4a", 0, 0, 0], ["Ta", "4b", 0.5, 0.5, 0.5], ["Ru", "4c", 0.25, 0.25, 0.25], ["Ir", "4d", 0.75, 0.75, 0.75]], "relaxed_in": "r²SCAN", "starting_structure": "a calculated one from the Open Quantum Materials Database"}, "ground_state": {"method": "r²SCAN", "program": "dft", "energy_above_hull_meV_per_atom": 0, "magnetic_order": "none"}, "run_times": {"this_property": ["r²SCAN relaxation in a fixed cell for the elastic constants, 2 runs (4 atoms, 17×17×17 k-mesh, 4 steps): 20 to 21 s each on 16 vCPUs (AMD EPYC)."]}}